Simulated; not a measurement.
{"material": "amorphous Ta₀.₈Zr₀.₂O₂.₄ on SiGe₃", "family": "amorphous insulators on silicon, germanium and other cubic channels", "design": {"channel": "SiGe3", "host": "Ta", "guest": "Zr", "share": 0.2, "nitrogen": 0}, "what": "one cell of amorphous Ta₀.₈Zr₀.₂O₂.₄", "formula": "Ta24Zr6O72", "method": "Quenched from the melt with the learned potential PET-MAD, which also gave the vibrations, and relaxed with its cell in r²SCAN (our DFT code). The gap with vibrations is from one snapshot, so its difference from the gap at rest is noisy. A gap is at Γ. It passes over one filled level for every 20 anions, and up to as many empty ones that are spread over fewer than ten atoms. The optical permittivity is from r²SCAN in VASP.", "check_against_measurements": {"summary": "This method failed its check, against internal photoemission from one group on 12 channels and photoemission from seven groups on silicon. Between channels, a change in the insulator's conduction edge over the channel's valence edge was 0.68 eV off (root mean square), where 0.5 was allowed and predicting no change gives 0.70. A change of insulator was 0.69 eV off for electrons, against 0.64, and 0.87 for holes, against 0.92. Without silica, both were about twice as far off as predicting no change. Against internal photoemission, the conduction edges of insulators other than silica lay 0.5 eV too low on silicon, on average, and 0.5 eV too high on germanium. Barriers for holes were 0.7 eV too high on average, and Al₂O₃'s and HfO₂'s on silicon 0.9 to 2.3 eV too high. Nine of the alloy channels weren't compared, SiGe among them. The channel's gap, which the barrier for electrons subtracts, is unchecked, as are the density, the permittivity and the bonds.", "properties": {}}, "caveats": ["By our own rule, a cell is partly crystallised if its cations' strongest Bragg peak is over half a perfect crystal's. Glassy ones have 0.15 to 0.4 of it, and some lie between.", "The hybrid's gaps of these glasses can miss those of real films by about 2 eV either way. Silica's is 9.9 eV against a measured 8.9 (Afanas'ev and Stesmans, 2000)."], "quench_ps": 13.8, "partly_crystallised": false, "density_g_cm3": 6.922, "optical_permittivity_zz": 4.192, "gap_ev": {"r2scan": 3.984, "hse06": 5.076, "dielectric_dependent_pbe0": 5.737, "dielectric_dependent_pbe0_with_vibrations": 5.614}, "cations": {"Ta": {"anions_around": 5.875, "median_bond_angstrom": 1.981}, "Zr": {"anions_around": 6.0, "median_bond_angstrom": 2.11}}, "largest_force_left_ev_angstrom": 0.035, "structure_from_learned_potential": {"lattice_angstrom": [[11.316, 0.0, 0.0], [0.0, 11.316, 0.0], [0.0, 0.0, 11.316]], "sites_fractional": [["O", 0.2914, 0.726, 0.7104], ["Ta", 0.0612, 0.7556, 0.4147], ["Ta", 0.2807, 0.3279, 0.8371], ["O", 0.4528, 0.1242, 0.0271], ["Ta", 0.8881, 0.9797, 0.4039], ["O", 0.9776, 0.4211, 0.5809], ["O", 0.3325, 0.1647, 0.8427], ["Ta", 0.9099, 0.2511, 0.5037], ["O", 0.7997, 0.9633, 0.2368], ["O", 0.985, 0.8698, 0.2943], ["Ta", 0.233, 0.5324, 0.267], ["O", 0.142, 0.4769, 0.3857], ["O", 0.9421, 0.3547, 0.3715], ["O", 0.5103, 0.2359, 0.5486], ["O", 0.3587, 0.5727, 0.3706], ["Ta", 0.4623, 0.7047, 0.2886], ["O", 0.3064, 0.2988, 0.4608], ["O", 0.6133, 0.555, 0.8428], ["Ta", 0.767, 0.8095, 0.8373], ["O", 0.3085, 0.0627, 0.5539], ["O", 0.7481, 0.3838, 0.2579], ["Ta", 0.3671, 0.2442, 0.1423], ["O", 0.508, 0.5247, 0.5588], ["O", 0.3622, 0.1584, 0.2842], ["O", 0.2133, 0.2701, 0.6912], ["O", 0.6189, 0.0672, 0.1665], ["O", 0.9986, 0.8913, 0.5007], ["O", 0.1627, 0.0336, 0.9016], ["O", 0.5091, 0.7058, 0.6747], ["O", 0.0225, 0.769, 0.0707], ["Ta", 0.8506, 0.5894, 0.0647], ["O", 0.3633, 0.352, 0.9909], ["Zr", 0.6401, 0.1805, 0.0235], ["O", 0.7596, 0.7012, 0.6956], ["O", 0.1681, 0.5435, 0.0939], ["O", 0.5453, 0.8416, 0.2348], ["O", 0.2419, 0.1389, 0.0798], ["Zr", 0.1662, 0.3705, 0.534], ["O", 0.0328, 0.2698, 0.1198], ["Ta", 0.8968, 0.8756, 0.1285], ["O", 0.8329, 0.9382, 0.7513], ["O", 0.622, 0.3897, 0.6871], ["O", 0.7133, 0.5124, 0.0816], ["O", 0.5269, 0.0511, 0.3994], ["O", 0.4446, 0.766, 0.4388], ["Zr", 0.3636, 0.6515, 0.5548], ["Ta", 0.902, 0.0894, 0.739], ["O", 0.811, 0.8954, 0.9876], ["O", 0.5345, 0.2923, 0.1537], ["Ta", 0.3335, 0.0132, 0.9672], ["Ta", 0.8928, 0.5569, 0.6186], ["O", 0.7358, 0.9278, 0.4335], ["Ta", 0.0733, 0.1256, 0.0102], ["O", 0.9464, 0.4622, 0.1545], ["O", 0.2385, 0.8957, 0.0748], ["Ta", 0.1855, 0.7429, 0.0821], ["O", 0.7362, 0.5335, 0.5445], ["O", 0.204, 0.7349, 0.4893], ["Zr", 0.2295, 0.0789, 0.7143], ["O", 0.5904, 0.6027, 0.2864], ["O", 0.0726, 0.2212, 0.5155], ["O", 0.1298, 0.6852, 0.2632], ["O", 0.0193, 0.6404, 0.7156], ["O", 0.3331, 0.687, 0.1775], ["Zr", 0.4314, 0.7897, 0.8291], ["Ta", 0.627, 0.9723, 0.2948], ["O", 0.7222, 0.162, 0.8613], ["O", 0.9561, 0.4942, 0.9432], ["Ta", 0.6008, 0.4458, 0.2128], ["O", 0.6098, 0.8311, 0.8415], ["Ta", 0.598, 0.3718, 0.5129], ["Ta", 0.6291, 0.5841, 0.6788], ["O", 0.8236, 0.6772, 0.9251], ["Ta", 0.073, 0.4224, 0.0257], ["Ta", 0.1719, 0.6187, 0.7699], ["Ta", 0.4843, 0.4854, 0.9347], ["O", 0.8242, 0.4841, 0.7533], ["O", 0.8753, 0.083, 0.551], ["O", 0.9526, 0.136, 0.8937], ["O", 0.9552, 0.6493, 0.4794], ["Ta", 0.8891, 0.299, 0.2238], ["O", 0.8284, 0.7176, 0.1675], ["O", 0.4104, 0.6339, 0.913], ["Zr", 0.7348, 0.3363, 0.8052], ["O", 0.2845, 0.3787, 0.2083], ["O", 0.4034, 0.4275, 0.7884], ["O", 0.177, 0.4772, 0.8631], ["O", 0.8623, 0.2493, 0.6884], ["Ta", 0.3963, 0.157, 0.452], ["O", 0.535, 0.3917, 0.36], ["O", 0.4376, 0.8868, 0.9816], ["O", 0.2299, 0.5244, 0.63], ["O", 0.7406, 0.2978, 0.4868], ["O", 0.0558, 0.0538, 0.6988], ["O", 0.3367, 0.9486, 0.7967], ["O", 0.8965, 0.1475, 0.3421], ["O", 0.0011, 0.0135, 0.1044], ["O", 0.6091, 0.3463, 0.9391], ["O", 0.1875, 0.7097, 0.9167], ["O", 0.7922, 0.223, 0.105], ["O", 0.1333, 0.286, 0.9336], ["O", 0.4882, 0.5121, 0.0996]]}, "structure_after_r2scan": {"lattice_angstrom": [[11.465, -0.0, 0.118], [-0.0, 11.115, 0.03], [0.118, 0.03, 11.376]], "sites_fractional": [["O", 0.2933, 0.7273, 0.7108], ["Ta", 0.0619, 0.7548, 0.4164], ["Ta", 0.2841, 0.3308, 0.8362], ["O", 0.4504, 0.123, 0.0288], ["Ta", 0.8879, 0.9788, 0.3994], ["O", 0.9743, 0.4213, 0.5803], ["O", 0.3365, 0.1653, 0.843], ["Ta", 0.911, 0.2555, 0.5017], ["O", 0.7997, 0.9694, 0.2339], ["O", 0.9743, 0.8613, 0.2933], ["Ta", 0.2325, 0.5326, 0.2695], ["O", 0.1407, 0.4774, 0.3894], ["O", 0.9396, 0.3591, 0.3683], ["O", 0.5102, 0.2368, 0.5545], ["O", 0.3577, 0.5694, 0.3696], ["Ta", 0.4593, 0.7018, 0.2849], ["O", 0.3082, 0.3014, 0.4644], ["O", 0.6057, 0.5658, 0.8395], ["Ta", 0.7642, 0.8112, 0.8403], ["O", 0.3165, 0.0613, 0.553], ["O", 0.746, 0.3834, 0.2635], ["Ta", 0.3634, 0.2407, 0.1424], ["O", 0.5104, 0.5276, 0.5553], ["O", 0.3641, 0.1566, 0.2857], ["O", 0.2141, 0.2688, 0.6944], ["O", 0.6158, 0.0655, 0.1678], ["O", 0.0067, 0.898, 0.4934], ["O", 0.1663, 0.033, 0.8984], ["O", 0.5088, 0.7135, 0.6684], ["O", 0.0184, 0.7621, 0.0734], ["Ta", 0.8484, 0.5891, 0.0644], ["O", 0.3617, 0.3558, 0.9916], ["Zr", 0.6383, 0.1819, 0.0269], ["O", 0.7607, 0.7012, 0.6978], ["O", 0.1686, 0.5421, 0.0962], ["O", 0.5491, 0.8381, 0.2354], ["O", 0.239, 0.1392, 0.08], ["Zr", 0.1671, 0.3712, 0.537], ["O", 0.0272, 0.2681, 0.1149], ["Ta", 0.8949, 0.8753, 0.1272], ["O", 0.8421, 0.933, 0.7498], ["O", 0.6224, 0.394, 0.6873], ["O", 0.7154, 0.5051, 0.0835], ["O", 0.533, 0.0544, 0.4], ["O", 0.4381, 0.7688, 0.4329], ["Zr", 0.3639, 0.6549, 0.5535], ["Ta", 0.9163, 0.0815, 0.7283], ["O", 0.8112, 0.896, 0.9873], ["O", 0.5299, 0.2941, 0.1522], ["Ta", 0.3328, 0.013, 0.9676], ["Ta", 0.8913, 0.5593, 0.6263], ["O", 0.7383, 0.9241, 0.432], ["Ta", 0.0717, 0.1254, 0.0031], ["O", 0.9445, 0.463, 0.1532], ["O", 0.2335, 0.8971, 0.0751], ["Ta", 0.1816, 0.7413, 0.0824], ["O", 0.7399, 0.5354, 0.5495], ["O", 0.2023, 0.7319, 0.4902], ["Zr", 0.2379, 0.0769, 0.7142], ["O", 0.587, 0.5985, 0.2911], ["O", 0.0715, 0.223, 0.5143], ["O", 0.1296, 0.6863, 0.264], ["O", 0.0193, 0.6423, 0.7179], ["O", 0.3297, 0.6881, 0.1776], ["Zr", 0.4343, 0.7887, 0.8292], ["Ta", 0.6297, 0.9699, 0.2956], ["O", 0.7153, 0.1586, 0.8685], ["O", 0.9623, 0.504, 0.9439], ["Ta", 0.6007, 0.4431, 0.214], ["O", 0.6094, 0.8371, 0.8414], ["Ta", 0.5994, 0.3724, 0.5141], ["Ta", 0.6261, 0.5894, 0.6768], ["O", 0.8137, 0.6744, 0.9252], ["Ta", 0.0728, 0.4246, 0.0252], ["Ta", 0.1706, 0.6228, 0.7696], ["Ta", 0.4832, 0.4859, 0.9374], ["O", 0.8274, 0.4774, 0.76], ["O", 0.8808, 0.0808, 0.5487], ["O", 0.9567, 0.1312, 0.8861], ["O", 0.9549, 0.6516, 0.4853], ["Ta", 0.8857, 0.2995, 0.223], ["O", 0.8183, 0.7186, 0.1646], ["O", 0.4027, 0.6334, 0.9153], ["Zr", 0.7327, 0.3289, 0.8008], ["O", 0.283, 0.3774, 0.2098], ["O", 0.407, 0.4282, 0.7874], ["O", 0.1804, 0.4802, 0.8641], ["O", 0.8643, 0.2432, 0.6893], ["Ta", 0.4017, 0.1604, 0.452], ["O", 0.5366, 0.3804, 0.3619], ["O", 0.4335, 0.8835, 0.9829], ["O", 0.2295, 0.5246, 0.6316], ["O", 0.7424, 0.297, 0.4924], ["O", 0.0684, 0.0439, 0.6922], ["O", 0.343, 0.9478, 0.7977], ["O", 0.8968, 0.149, 0.3405], ["O", 0.0024, 0.011, 0.101], ["O", 0.608, 0.3512, 0.9357], ["O", 0.1823, 0.7126, 0.917], ["O", 0.7888, 0.2259, 0.1058], ["O", 0.1344, 0.2869, 0.9333], ["O", 0.4935, 0.5187, 0.1005]]}, "run_times": ["r²SCAN and HSE06 on the channel's crystal in our DFT code (8 atoms): 227 s on 16 vCPUs (AMD EPYC).", "melt, quench and vibrations of the glass with PET-MAD, 6 runs (102 atoms): 1,715 to 2,335 s each on 4 vCPUs (AMD EPYC).", "r²SCAN relaxation of the glass in our DFT code, 6 runs (102 atoms): 155 to 706 s each on 16 vCPUs (AMD EPYC, Intel Xeon).", "levels of the glass in our DFT code, once with HSE06 and twice with dielectric-dependent PBE0, 6 runs (102 atoms): 249 to 494 s each on 16 vCPUs (AMD EPYC, Intel Xeon).", "melt and quench of the insulator on the channel with PET-MAD, 10 runs (223 atoms): 534 to 1,314 s each on 16 vCPUs (AMD EPYC, Intel Xeon).", "r²SCAN relaxation of the stack in our DFT code, 10 runs (223 atoms): 188 to 430 s each on 16 vCPUs (AMD EPYC, Intel Xeon)."]}